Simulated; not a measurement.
{"step": "CF* → C* + F*", "covered_by": "O*, 4 in the cell, or 3.9 a nm²", "face": "Ru(0001)", "about": "Part of a network of reactions for the thermal atomic layer deposition of Ru on itself. The slab was cut from the crystal at rev-vdW-DF2's lattice (a = 2.711, c = 4.276 Å), and is 6.4 Å thick, with its lowest 50% of atoms held. In rev-vdW-DF2's tests of this slab with Cl, CO and an adatom, a finer k-mesh than the energies' moved an energy of adsorption by up to 0.01 eV (0.5%), a wider cell (where the site was the same) by 0.01 eV (0.6%), and more held layers by 0.07 eV (3.3%), where the percentages are of those energies' mean size.", "method": "Plane-wave PAW DFT in our DFT code. rev-vdW-DF2 made the structures and vibrations, from starts that learned potentials proposed, and r²SCAN+rVV10, optB88-vdW and RPBE are single points on those structures. optB88-vdW is close kin to rev-vdW-DF2, so their agreement shows little. RPBE has no dispersion, so it binds large fragments too weakly, to the slab and to each other. A star marks what is adsorbed. Energies are electronic, with no zero-point energy unless they say so. PET-MAD ran with D3 dispersion. The slab is Ru64, with its lowest 32 atoms held, in a cell of 1.02 nm² by 22.5 Å, with a dipole correction. Its k-mesh is 2×2 shifted for structures and 3×3 shifted for energies, which are extrapolated from a Gaussian smearing of 0.2 eV. Each energy had a search for lower electronic states. rev-vdW-DF2's also tested for a magnet, and the other methods have spin only where it found one. In a bond or a structure the slab's atoms are marked (s) and the layer's (l), and z is from the slab's highest atom under the layer alone. Atoms count as bonded within 1.22 times the sum of their covalent radii plus 0.1 Å, and hollows of different stacking aren't told apart. Wavenumbers are with the slab held still, so by the reduced mass the stretch of a bond to one of its atoms is too low, by up to about half where that atom is much the lighter. The layer is held still too, so the stretch of a heavy atom's bond to one of its light atoms can be several times too low. The layer's copies are spectators, and whatever the equation names is added to them. Every structure has that same count, which stay whole on the slab but are arranged anew, and its energy is taken against the layer alone, as its own search arranged it, which needn't be the lowest way. What is added can squeeze the spectators into the rest of a small cell, which can cost more than on a wide face at this coverage. Only a metal atom that is added, bare or in a complex, may bond to spectators, and not if one of its ligands is their like. Any other bond to one counts as another species, and so as another step. Whether such a layer would form, or last at a process's temperature, isn't tested here. Each reactant and product is at its lowest found, in a cell of its own with the whole layer.", "the_layer_alone_in_rev-vdW-DF2": {"copies_by_their_bonds": {"O to 3 Ru": 4}}, "search": "The learned potential PET-MAD began 18 scans and 40 guesses with the bonds half made, tried tops in 64 further arrangements of the spectators, and refined the lowest. DFT tried 3 of its lowest paths, and a lower one may exist. Moves between sites, of the spectators too, are taken to be faster than the step.", "known_errors": ["Against 15 barriers of small molecules on Ru, Rh, Ir and NiAl, derived from measurements (three are those of functionals that match molecular beams, one of them RPBE), the mean absolute error was 0.41 eV (46% of the mean size) in rev-vdW-DF2, 0.50 (55%) in r²SCAN+rVV10, 0.35 (39%) in optB88-vdW and 0.16 (18%) in RPBE. On average rev-vdW-DF2 put the 7 from the gas 0.56 eV (77%) too low, the 5 splittings on the surface 0.29 eV (31%) too low and the 3 recombinations 0.28 eV (22%) too high. In rev-vdW-DF2, 29 differences between them of over 0.2 eV (0.87 on average) were 58% off, and 86% had the right sign. So rev-vdW-DF2 missed our pass mark (0.2 eV and 25%, with differences under 50% off and 85% right in sign). RPBE met it. Trends between faces are barely tested. No measured case had a halogen, a precursor or a large ligand, or was on Mo or a silicide.", "That check is of clean faces. Among spectators only two values were checked, water's binding among O on Ru and CO's barrier to burning among O on Rh (with 0.44 of a layer, against the measured 0.5), and the mean absolute error was 0.18 eV (20% of the mean size) in rev-vdW-DF2, 0.33 (37%) in r²SCAN+rVV10, 0.18 (21%) in optB88-vdW and 0.27 (30%) in RPBE. These are too few for a pass.", "A lower arrangement may exist. A fragment that is no step's reactant has seldom had such a start.", "Of 161 random states and tops on covered faces, a search twice as long from another seed found one lower by over 0.1 eV for 29 (18%), by 1.12 eV at most, and only a higher one for 25. It found one for 1 of the 2 that had none.", "In 14 random cases with no spin in the narrower cells, VASP's r²SCAN+rVV10 gave the saddles' heights over their two ends within 0.008 eV of this program's on average (1.0% of their mean size), and 0.04 eV at worst."], "outcome": "The top is a saddle that was converged on DFT's forces, with a negative curvature along its mode. DFT relaxations from its two sides gave the structures before and after it. Those could stop at 0.05 eV/Å, so either may be a shelf and no true minimum.", "top_above_the_reactants_eV": {"covered": {"rev-vdW-DF2": 1.15, "r²SCAN+rVV10": 1.15, "optB88-vdW": 1.13, "RPBE": 1.22, "range": "0.09 eV, 8% of their mean size (0.02 eV without RPBE)"}, "clean": {"rev-vdW-DF2": 0.97, "r²SCAN+rVV10": 0.96, "optB88-vdW": 0.95, "RPBE": 1.04}}, "top_above_the_products_eV": {"covered": {"rev-vdW-DF2": 1.26, "r²SCAN+rVV10": 1.4, "optB88-vdW": 1.28, "RPBE": 1.22, "range": "0.18 eV, 14% of their mean size (0.14 eV without RPBE)"}, "clean": {"rev-vdW-DF2": 1.3, "r²SCAN+rVV10": 1.49, "optB88-vdW": 1.32, "RPBE": 1.22}}, "reaction_energy_eV": {"covered": {"rev-vdW-DF2": -0.11, "r²SCAN+rVV10": -0.25, "optB88-vdW": -0.15, "RPBE": 0.0, "range": "0.25 eV, 196% of their mean size (0.14 eV without RPBE)", "signs": "too near zero to tell"}, "clean": {"rev-vdW-DF2": -0.33, "r²SCAN+rVV10": -0.53, "optB88-vdW": -0.36, "RPBE": -0.17}}, "rise_of_the_top_from_the_clean_face_eV": {"rev-vdW-DF2": 0.77, "r²SCAN+rVV10": 0.88, "optB88-vdW": 0.79, "RPBE": 0.78, "range": "0.11 eV, 14% of their mean size (0.11 eV without RPBE)", "signs": "agree"}, "rates": {"about": "By transition-state theory, at kT/h over the highest in free energy of the top and the two sides, with no tunnelling, diffusion or count of equivalent paths. Where two fragments meet, a constant is per site, and is to be multiplied by both coverages. The adsorbate's atoms vibrate harmonically on a rigid slab, with imaginary modes and those under 50 cm⁻¹ raised to that, which understates the entropy of what is loosely bound. They leave out the layer's own vibrations and the entropy of its arrangements.", "°C": [200, 300, 400], "forward": {"rev-vdW-DF2_zero_point_change_to_the_top_eV": -0.05, "rev-vdW-DF2_prefactor_over_the_top_at_300_°C_per_s": "6.8e+12", "log10_rate_constant_per_s": {"rev-vdW-DF2": [1.0, 3.1, 4.6], "r²SCAN+rVV10": [1.0, 3.1, 4.6], "optB88-vdW": [1.2, 3.3, 4.7], "RPBE": [0.3, 2.5, 4.1], "range": [0.9, 0.8, 0.6], "range_without_RPBE": [0.2, 0.2, 0.1]}}, "backward": {"rev-vdW-DF2_zero_point_change_to_the_top_eV": -0.02, "rev-vdW-DF2_prefactor_over_the_top_at_300_°C_per_s": "4.6e+12", "log10_rate_constant_per_s": {"rev-vdW-DF2": [-0.6, 1.8, 3.4], "r²SCAN+rVV10": [-2.1, 0.5, 2.3], "optB88-vdW": [-0.8, 1.6, 3.3], "RPBE": [-0.1, 2.2, 3.7], "range": [2.0, 1.7, 1.4], "range_without_RPBE": [1.5, 1.3, 1.1]}}}, "in_rev-vdW-DF2": {"apart": {"CF*": "C to 3 Ru", "C*": "C to 3 Ru", "F*": "F to 1 Ru"}, "along_the_path": {"before": {"eV_against_the_top_on_the_structures_mesh": -1.14, "parting_C1–F2_Å": 1.34, "bonded": "C to 3 Ru"}, "top": {"eV_against_the_top_on_the_structures_mesh": 0.0, "parting_C1–F2_Å": 1.84, "bonded": "C to 3 Ru; F to 1 Ru"}, "after": {"eV_against_the_top_on_the_structures_mesh": -0.94, "parting_C1–F2_Å": 3.3, "bonded": "C to 3 Ru; F to 3 Ru"}}, "at_the_top": {"bonds_to_the_slab_Å": {"C1–Ru(s)": [1.9, 1.92, 2.05], "F2–Ru(s)": [2.14]}, "bader_charge_e": -0.9, "bader_charges_e": {"C1": -0.37, "F2": -0.53}, "work_function_eV": {"the_layer_alone": 5.46, "with_it": 5.98}, "wavenumbers_cm-1": "247i 101 291 400 515 550", "to_the_nearest_spectators_Å": ["F2–O(l) 4.30", "F2–O(l) 4.39", "C1–O(l) 4.74"], "structure_Å": "C1 0.00 0.00 1.07; F2 0.01 1.51 2.13; Ru(s) -1.41 -0.69 0.00; Ru(s) 1.43 -0.72 0.00; Ru(s) -0.02 1.74 0.00; O(l) 2.73 4.70 1.17; O(l) -2.72 4.80 1.14; O(l) -4.15 -2.29 1.25"}}, "run_times": ["a search for a fragment's layers with the learned potential PET-MAD (82 atoms): 707 s on 16 vCPUs (AMD EPYC).", "anneals by molecular dynamics, and relaxations with a learned potential, and not DFT (68 atoms): 100 s on one shared H100.", "relaxations with a learned potential, and not DFT (68 atoms): 1 s on one shared H100.", "rev-vdW-DF2 relaxation of a slab in our DFT code, 4 runs (68 atoms): 27 to 46 s each on 16 vCPUs (AMD EPYC).", "rev-vdW-DF2 single point on a slab in our DFT code, with a search for lower electronic states, 3 runs (68 to 70 atoms): 15 to 403 s each on 16 vCPUs (AMD EPYC, Intel Xeon).", "a search for a fragment's poses with the learned potential PET-MAD (66 atoms): 80 s on 16 vCPUs (AMD EPYC).", "a search for a step's saddles with the learned potential PET-MAD, 2 runs (66 to 70 atoms): 545 to 591 s each on 16 vCPUs (AMD EPYC).", "a search for a fragment's poses among spectators with the learned potential PET-MAD (70 atoms): 105 s on 16 vCPUs (Intel Xeon).", "rev-vdW-DF2 search for a saddle and its ends in our DFT code, with the learned potential PET-MAD choosing the steps (70 atoms): 1,718 s on 16 vCPUs (Intel Xeon).", "r²SCAN+rVV10 single point on a slab in our DFT code, with a search for lower electronic states, 2 runs (68 to 70 atoms): 116 to 120 s each on 16 vCPUs (AMD EPYC).", "optB88-vdW single point on a slab in our DFT code, with a search for lower electronic states, 2 runs (68 to 70 atoms): 42 to 86 s each on 16 vCPUs (AMD EPYC, Intel Xeon).", "RPBE single point on a slab in our DFT code, with a search for lower electronic states, 2 runs (68 to 70 atoms): 25 to 52 s each on 16 vCPUs (AMD EPYC, Intel Xeon).", "rev-vdW-DF2 force constants of an adsorbate by finite differences in our DFT code (70 atoms): 195 s on 16 vCPUs (Intel Xeon)."]}